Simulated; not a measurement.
{"formula": "Cs3H2I3", "space_group": "P-1", "property": "refractive index and optical absorption", "method": {"name": "r²SCAN+rVV10 by independent particles, moved to HSE06's gap, without excitons, local fields, phonons or spin–orbit coupling", "program": "dft", "known_error": "In our tests on 54 crystals with direct gaps over 1.2 eV, it missed the refractive index measured below the gap by 3% on average, while Abbe numbers were about a quarter too high, and absorption near the edge was often only half the measured."}, "notes": ["If p, d or f levels of I form a band edge, spin–orbit coupling mixes them, which can brighten a weak or forbidden transition, though not one that parity forbids, and can shrink the spread between polarisations.", "The onsets rest on HSE06's gap, which is too narrow in such halides, and leave out excitons, which lower a real edge and so take back part of that error. In our tests on five, that gap lay from 1.5 eV under the measured edge of absorption to 0.3 above it.", "The remaining notes are on the crystal's structure and ground state.", "The gap in r²SCAN+rVV10 is typically 20 to 30% too narrow, by our tests.", "With spin–orbit coupling a gap in r²SCAN+rVV10 is usually too narrow, so it needn't be nearer the real one than the gap without."], "caution": "Some of these results are doubtful; see the notes after them.", "values": {"refractive_index_at_long_wavelengths": 1.77, "electronic_permittivity": 3.14, "refractive_index_at_589_nm": 1.81, "refractive_index_at_589_nm_by_polarisation": {"at 30° from a": 1.8, "at 36° from c": 1.81, "at 49° from b": 1.83}, "birefringence_at_long_wavelengths": 0.032, "birefringence_at_589_nm": 0.035, "abbe_number": 26, "onset_of_direct_absorption_at_1_per_μm_eV": 5.07, "onset_above_band_gap_eV": 0.18, "onset_of_direct_absorption_at_10_per_μm_eV": 5.52, "direct_absorption_at_589_nm_per_μm": 0, "efficiency_of_an_ideal_solar_cell_0.5_μm_thick_by_direct_absorption_percent": 0.0}, "structure": {"cell": {"a": 4.708, "b": 6.605, "c": 11.038, "alpha": 105.23, "beta": 103.68, "gamma": 96.31}, "sites": [["Cs", "1a", 0, 0, 0], ["Cs", "2i", 0.1585, 0.6756, 0.3056], ["H", "2i", 0.4848, 0.5443, 0.5256], ["I", "1e", 0.5, 0.5, 0], ["I", "2i", 0.2659, 0.8617, 0.6899]], "relaxed_in": "r²SCAN+rVV10", "starting_structure": "a calculated one from the Alexandria database"}, "ground_state": {"method": "r²SCAN+rVV10", "program": "dft", "energy_above_hull_meV_per_atom": 49, "magnetic_order": "none"}, "notes_on_the_results": {"notes": ["Every transition is moved up by 0.49 eV, which makes the least direct gap 4.91 eV, as in HSE06. The band gap in HSE06 is 4.89 eV, and without phonons nothing is absorbed between the two.", "The transition across r²SCAN+rVV10's least direct gap, at Γ, is weak: its Kane energy 2|p|²/m is 0.63 eV, as a mean over polarisations. The first transition at that point whose mean Kane energy is 1 eV or more lies 0.17 eV higher.", "Some polarisation reaches 1 per μm at 5.00 eV, and at 5.15 eV all of them do, a spread of 0.15 eV. The first polarisation lies at 38° from a and the last at 30° from a, 68° apart.", "Up to 12 eV, the mean ε₂, smoothed by 0.1 eV, has peaks of 5.2 at 6.5 eV, 4.5 at 8.1 eV and 1.6 at 11.4 eV.", "Spin–orbit coupling, which is left out, narrows the least direct gap by 0.24 eV, and may move the onsets by as much."]}, "run_times": {"this_property": ["HSE06 single point with band energies (8 atoms, 24 k-points, bands at 5 k-points): 14 s on 16 vCPUs (Intel Xeon).", "r²SCAN+rVV10 single point with independent-particle optics (8 atoms, 72 k-points, 36-point k-mesh for the optics, 94 bands, k·p interpolation between the k-points): 2.0 min on 4 vCPUs (Intel Xeon).", "r²SCAN+rVV10 single point with independent-particle optics (8 atoms, 72 k-points, 1 k-point for the optics, 25 empty bands): 89 s on 4 vCPUs (Intel Xeon).", "Together these used 18 vCPU-minutes."]}}